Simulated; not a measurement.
{"formula": "In2AlAsSe3", "space_group": "Cm", "property": "Seebeck coefficient against doping and temperature", "of": {"carriers": "holes"}, "method": {"name": "Boltzmann equation at a constant relaxation time, on r²SCAN's bands with spin–orbit coupling and without rVV10", "program": "The DFT code and BoltzTraP2 26.3.1", "known_error": "In our tests on 18 doped crystals with gaps under 1 eV in r²SCAN, it missed 76 measured coefficients by 24 μV/K in the median, and nine in ten by under 100."}, "notes": ["BoltzTraP2 interpolated the bands from 408 k-points that symmetry leaves distinct, and misses further points near the edges by about 1 meV.", "Each mass is that of one parabolic band with as many holes and the same conductivity or Seebeck coefficient. Those are of the holes alone, and count the undoped crystal's own among them.", "While one sign of carrier conducts, the coefficient depends on how the relaxation time changes with energy, and not on its length. The second set of values has scattering in proportion to the density of states, which in doped crystals missed measurements by more, nearly always falling short, and sometimes had the wrong sign.", "The highest power factor is sought among the dopings of 10¹⁷ to 10²¹ per cm³ that give the coefficient the carriers' own sign, and leave the Fermi level within 0.5 eV of the gap.", "Doping only moves the Fermi level in the static crystal's bands, which is crude at 10²¹ per cm³. Phonon drag and polarons are left out, and whether the crystal can be so doped or so heated isn't calculated."], "caution": "Some of these results are doubtful; see the notes after them.", "values": {"net_doping_per_cm3": [1e+18, 1e+19, 1e+20, 1e+21], "seebeck_coefficient_microvolt_per_K": {"300 K": [588, 390, 195, 38], "600 K": [653, 455, 257, 72], "900 K": [498, 486, 290, 97]}, "seebeck_coefficient_with_scattering_by_density_of_states_microvolt_per_K": {"300 K": [565, 367, 173, 31], "600 K": [623, 435, 239, 66], "900 K": [-451, 401, 277, 95]}, "seebeck_coefficient_by_axis_microvolt_per_K": {"best conducting": {"300 K": [590, 391, 196, 41], "600 K": [656, 457, 260, 76], "900 K": [598, 491, 294, 99]}, "second": {"300 K": [576, 377, 180, 14], "600 K": [628, 430, 232, 38], "900 K": [116, 452, 262, 71]}, "third": {"300 K": [612, 414, 218, 25], "600 K": [660, 463, 264, 46], "900 K": [-86, 468, 286, 76]}}, "conductivity_over_relaxation_time_1e18_per_ohm_m_s": {"300 K": [0.033, 0.33, 3.2, 23], "600 K": [0.028, 0.28, 2.7, 21], "900 K": [0.029, 0.24, 2.4, 19]}, "conductivity_over_relaxation_time_by_axis_1e18_per_ohm_m_s": {"best conducting": {"300 K": [0.084, 0.84, 8.2, 61], "600 K": [0.073, 0.72, 7.1, 57], "900 K": [0.07, 0.64, 6.3, 53]}, "second": {"300 K": [0.012, 0.12, 1.1, 5.5], "600 K": [0.0086, 0.086, 0.82, 4.7], "900 K": [0.011, 0.067, 0.63, 4.1]}, "third": {"300 K": [0.0024, 0.024, 0.24, 2.2], "600 K": [0.0023, 0.023, 0.23, 1.8], "900 K": [0.0047, 0.021, 0.2, 1.5]}}, "undoped_seebeck_coefficient_microvolt_per_K": {"600 K": -524, "900 K": -358}, "undoped_seebeck_coefficient_with_scattering_by_density_of_states_microvolt_per_K": {"600 K": -744, "900 K": -488}, "undoped_seebeck_coefficient_by_axis_microvolt_per_K": {"best conducting": {"600 K": -268, "900 K": -172}, "second": {"600 K": -726, "900 K": -515}, "third": {"600 K": -768, "900 K": -524}}, "undoped_conductivity_over_relaxation_time_1e18_per_ohm_m_s": {"600 K": 0.00084, "900 K": 0.027}, "undoped_conductivity_over_relaxation_time_by_axis_1e18_per_ohm_m_s": {"best conducting": {"600 K": 0.0012, "900 K": 0.038}, "second": {"600 K": 0.00085, "900 K": 0.028}, "third": {"600 K": 0.00051, "900 K": 0.016}}, "undoped_carriers_of_each_sign_per_cm3": {"600 K": 4500000000000000.0, "900 K": 1.7e+17}, "fermi_level_below_the_valence_band_top_eV": {"300 K": [-0.12, -0.06, 0.01, 0.16], "600 K": [-0.29, -0.17, -0.04, 0.15], "900 K": [-0.47, -0.3, -0.11, 0.14]}, "conductivity_mass_in_electron_masses": {"300 K": [0.86, 0.86, 0.89, 1.2], "600 K": [1.0, 1.0, 1.0, 1.3], "900 K": [1.2, 1.2, 1.2, 1.5]}, "seebeck_mass_in_electron_masses": {"300 K": [2.1, 2.1, 2.0, 1.3], "600 K": [1.7, 1.7, 1.7, 1.2], "900 K": [1.5, 1.5, 1.5, 1.2]}, "highest_power_factor_over_relaxation_time_1e10_W_per_m_K2_s": {"300 K": 12, "600 K": 21, "900 K": 27}, "doping_at_that_power_factor_per_cm3": {"300 K": 1e+20, "600 K": 3e+20, "900 K": 4e+20}, "seebeck_coefficient_at_that_power_factor_microvolt_per_K": {"300 K": 170, "600 K": 177, "900 K": 182}, "gap_of_these_bands_eV": 0.93}, "structure": {"cell": {"a": 13.566, "b": 4.05, "c": 7.021, "beta": 99.1}, "sites": [["In", "2a", 0, 0, 0], ["In", "2a", 0.2593, 0, 0.727], ["Al", "2a", 0.4927, 0, 0.4939], ["As", "2a", 0.0625, 0, 0.6678], ["Se", "2a", 0.3204, 0, 0.4061], ["Se", "2a", 0.5778, 0, 0.211], ["Se", "2a", 0.8061, 0, 0.9679]], "relaxed_in": "r²SCAN+rVV10", "starting_structure": "a calculated one, made by putting other elements into a structure from the Materials Project or the Crystallography Open Database and relaxing it with the learned potential PET-OMat"}, "ground_state": {"method": "r²SCAN+rVV10", "program": "dft", "energy_above_hull_meV_per_atom": 34, "magnetic_order": "none"}, "notes_on_the_results": {"notes": ["The undoped crystal's own electrons and holes change the coefficient by 10 μV/K or more up to 10¹⁸ per cm³ at 900 K, and the second set's often at heavier doping and lower temperature too. Those values hang on the gap, and on giving electrons and holes the same relaxation time. r²SCAN usually makes a gap too narrow. HSE06 gives these bands a gap of 1.36 eV.", "The bands have a gap of 0.93 eV, against a gap of 0.94 eV without spin–orbit coupling.", "Within 0.3 eV of their top, the valence bands have maxima at Γ (one valley).", "The undoped values hang on the gap, and the coefficient above all on the assumption that electrons and holes have the same relaxation time. At 600 K they hold only for a perfect crystal, since a real one's defects can outnumber so few carriers. At 600 K the coefficient can be tens of μV/K off, since the sums count no state over 18 kT from the Fermi level. At 300 K the gap is too wide for the sums to give them.", "The values without an axis are for grains of all orientations side by side. In so low a symmetry the axes are the conductivity's principal ones, which are found anew at each doping and temperature. It can conduct under 5% as well along the third as it does at best, so the coefficient there is of little use, and a few carriers of the other sign can set it.", "The remaining notes are on the crystal's structure and ground state.", "At its size, the gap in r²SCAN+rVV10 is typically 20 to 40% too narrow, by our tests, and can be under half the real one."]}, "run_times": {"this_property": ["r²SCAN single point, 2 runs (7 atoms): 17 s (225 k-points) and 18 s (60 k-points) on 4 vCPUs (Intel Xeon).", "r²SCAN single point with band energies (7 atoms, 128 k-points, bands at 181 k-points): 18 s on 16 vCPUs (Intel Xeon).", "r²SCAN single point with band energies (7 atoms, 128 k-points, bands at 15 k-points): 33 s on 4 vCPUs (Intel Xeon).", "r²SCAN+SOC single point with band energies, 4 runs (7 atoms, 96 k-points): from 9 s (bands at 5 k-points) to 41 s (bands at 236 k-points) on 16 vCPUs (AMD EPYC), summing to 85 s.", "BoltzTraP2, band interpolation and Boltzmann transport (7 atoms, 12 bands, 408 irreducible k-points): 37 s on 4 vCPUs (AMD EPYC).", "BoltzTraP2, band interpolation and search for valleys (7 atoms, 12 bands, 408 irreducible k-points): 26 s on 4 vCPUs (AMD EPYC).", "Together these used 36 vCPU-minutes."]}}